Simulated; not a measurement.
{"stack_from_the_bottom_up": "Ti(0001) | Ru(0001)", "subject": "The electrical resistance and the adhesion of a clean, sharp join of two conductors, as at the floor of a via in a chip's wiring.", "series": ["Joins of Ti(0001) and Ru(0001) (what changes is the share of the two first planes' atoms that have changed places)", "Sharp joins with Ti(0001) (what changes is the other conductor, and with it the match of the lattices)", "Sharp joins with Ru(0001) (what changes is the other conductor, and with it the match of the lattices)"], "method": {"structure": "Plane-wave PAW r²SCAN in our DFT code, at 0 K, with a smooth cutoff centred on 450 eV and no spin–orbit coupling. The slab has 145 atoms and 99 Å², with vacuum beyond it and a dipole correction. Its crystals share one plane lattice, at which each bulk was relaxed along the normal. Each lead's outer planes keep that bulk's spacing, and the upper ones move as one block. The rest was relaxed with 8 k-points in the plane and 0.2 eV of Gaussian smearing, with spin. The candidate forms were ranked without spin, and only the lowest few were tried with it.", "search": "The learned potentials PET-MAD-XS and PET-MAD proposed forms, in 360 relaxations and short anneals. Those varied each crystal's translation and twin, and the number of each lead's atoms at its face (by whole formula units), which come from or go to its bulk. 2 of 2 independent searches ended within 0.01 J/m² of PET-MAD's lowest. r²SCAN relaxed 4 forms, and the lowest that kept both leads' crystals whole is given. The faces, their terminations and orientation, and the repeat were chosen, and not searched. The interfaces were kept sharp, so mixing and reaction weren't tried.", "resistance": "Landauer transmission at zero bias between two semi-infinite perfect crystals, from plane-wave PAW DFT in our DFT code, in r²SCAN, PBEsol and LAK (the meta-GGA of Lebeda, Aschebrock and Kümmel), all on one structure. The junction's potential comes from a slab of 306 atoms, with about 15 Å or more of each crystal, k-points that span 38 Å or more, a Gaussian smearing of 0.1 eV and no search for lower electronic states. Each crystal's potential comes from a bulk run of its own. The plane waves fade out smoothly around 450 eV in r²SCAN, 360 eV in PBEsol and 570 eV in LAK. The conductance per area, G, is averaged over the electrons' energies at 300 K, with the atoms at rest, and is summed over 421 inequivalent k-points in r²SCAN, which the program refined. With G₁ and G₂ the perfect crystals' ballistic conductances, the specific resistance is 1/G − (1/G₁ + 1/G₂)/2, a formula that takes the arriving electrons' directions to be randomised. 1 fΩ m² is 10⁻¹⁵ Ω m².", "adhesion": "The work of adhesion parts two materials. A bare lead is left with a perfect, pure face, for which any atoms come from or go to its bulk. Each half keeps the stack's plane lattice, and was shaken and relaxed by r²SCAN, with no search for reconstructions. The energies are single points with 16 k-points and 0.15 eV of smearing, extrapolated to none, each with a search for lower electronic states, which tries other magnetic orders in r²SCAN only. PBEsol and RPBE use r²SCAN's structures, scaled evenly to their own mean volume of the two leads."}, "checks_and_errors": {"resistance": "This method missed its lab check. On sharp joins of 27 pairs of elemental metals, the main method differed from the resistances measured in cold, mostly sputtered multilayers by a factor of 1.8 on average, with 16 too high, and several off by over threefold. A magnet counted by a quarter of the sum of its two spins' resistances. Without the 4 pairs that mix most in those samples the mean factor was 1.6. Where two pairs' measurements differ by over 75%, it ordered them rightly 83% of the time. Through a layer of h-BN it was many orders of magnitude under the one measurement, whose transferred sheet may not have been in clean contact. We found no usable measurement for a conducting liner, a residue or a compound's join. As a second code, SIESTA with TBtrans repeated 88 of our smaller junctions in PBEsol, on the same structures and by the same formula. Of those, 53 had a liner or residue, and 81 were drawn at random. It gave no result on 2 more. It hadn't finished 2 more. Our DFT code's whole resistance differed from SIESTA's by a median 1.9%, and by at most 17%.", "adhesion": "Works of adhesion missed our lab check, on 12 similar pairs, nearly all with Cu. Clean cells at 0 K differed from the measurements, most of which were made hot, by 99% of their size on average (10 too high).", "our_tests_of_these_stacks": "In 12 stacks, longer leads with refined k-points moved the resistance by under 4%, but by 9% through graphene. In eight, denser k-points moved the work by under 1%. Relaxing 4 Å more of each lead moved the work by up to 3%, and the resistance by up to 4% in six joins and by 5, 9 and 21% through three crystalline films. In 12 joins drawn at random, a search of twice the effort from another seed found a form over 0.01 J/m² lower once, by 0.02 J/m². Another orientation can change both values far more.", "limits": "A real join is often rough, mixed or contaminated. A small repeat has no widely spaced misfit dislocations, and fixes the crystals' orientation and strain."}, "layers_in_r²SCAN": {"lower Ti": {"crystal": "hcp", "surface_cells": 13, "principal_strains_in_the_plane_percent": [1.1, 1.1], "strain_along_the_normal_percent": -0.8}, "upper Ru": {"crystal": "hcp", "surface_cells": 16, "principal_strains_in_the_plane_percent": [-1.1, -1.1], "strain_along_the_normal_percent": 0.6, "least_angle_between_its_closest_rows_and_those_of_the_crystal_below_deg": 14}, "atoms_added_to_the_lower_and_the_upper_lead's_perfect_face": [0, 0]}, "resistance": {"by_method": {"r²SCAN": {"specific_resistance_fOhm_m2": 1.77, "conductance_per_fOhm_m2": 0.3546, "perfect_crystal's_ballistic_conductance_per_fOhm_m2": {"lower Ti": 0.664, "upper Ru": 1.7}, "percent_of_channels_reflected": {"lower Ti": 46.6, "upper Ru": 79.2}, "percent_that_must_reflect_for_want_of_a_channel_at_the_same_wavevector_of_this_cell": {"lower Ti": 0.0, "upper Ru": 61.0}, "program's_estimate_of_the_k_sum's_error_in_the_conductance_percent": 0.5}, "PBEsol": {"specific_resistance_fOhm_m2": 1.62, "conductance_per_fOhm_m2": 0.376, "perfect_crystal's_ballistic_conductance_per_fOhm_m2": {"lower Ti": 0.675, "upper Ru": 1.69}, "percent_of_channels_reflected": {"lower Ti": 44.3, "upper Ru": 77.8}, "percent_that_must_reflect_for_want_of_a_channel_at_the_same_wavevector_of_this_cell": {"lower Ti": 0.0, "upper Ru": 60.0}, "program's_estimate_of_the_k_sum's_error_in_the_conductance_percent": 0.6}, "LAK": {"specific_resistance_fOhm_m2": 1.93, "conductance_per_fOhm_m2": 0.3326, "perfect_crystal's_ballistic_conductance_per_fOhm_m2": {"lower Ti": 0.641, "upper Ru": 1.71}, "percent_of_channels_reflected": {"lower Ti": 48.1, "upper Ru": 80.6}, "percent_that_must_reflect_for_want_of_a_channel_at_the_same_wavevector_of_this_cell": {"lower Ti": 0.0, "upper Ru": 63.0}, "program's_estimate_of_the_k_sum's_error_in_the_conductance_percent": 0.5}}, "range_across_methods_as_percent_of_their_mean": 17.5, "what_it_adds_to_a_via_of_10_by_10_nm_in_r²SCAN_ohm": 17.7, "specific_resistance_if_the_join_scattered_every_electron_at_random_from_r²SCAN's_leads_fOhm_m2": 1.05}, "adhesion": {"lower Ti | upper Ru": {"work_of_adhesion_J_m2": {"r²SCAN": 5.0, "PBEsol": 5.29, "RPBE": 4.35}, "work_functions_of_the_parted_faces_in_r²SCAN_eV": {"lower half": 4.0, "upper half": 5.01}}}, "other_low_forms": [{"r²SCAN_energy_over_the_given_form_J_m2": 0.005, "r²SCAN_specific_resistance_fOhm_m2": 1.7, "doubts": ["Some of these results are doubtful; see the notes after them."], "notes_on_the_results": {"doubts": ["In r²SCAN: a crystal's potential in the slab strays from its bulk's by over 0.15 eV somewhere, so the slab may be too short."]}}], "with_copper_for_comparison": {"Ti(0001) | Cu(111)": {"specific_resistance_fOhm_m2": {"r²SCAN": 4.8, "PBEsol": 4.22, "LAK": 5.12}, "work_of_adhesion_J_m2": {"r²SCAN": 3.36, "PBEsol": 3.66, "RPBE": 2.77}}, "Cu(111) | Ru(0001)": {"specific_resistance_fOhm_m2": {"r²SCAN": 1.05, "PBEsol": 1.06, "LAK": 1.04}, "work_of_adhesion_J_m2": {"r²SCAN": 3.33, "PBEsol": 3.56, "RPBE": 2.57}}}, "bonds_and_charges_in_r²SCAN": {"lower Ti | upper Ru": {"spacing_of_the_two_first_layers_A": 2.16, "their_ranges_of_heights_A": [0.09, 0.27], "pairs_of_the_two_materials": {"Ti-Ru": {"shortest_A": 2.31, "within_3.48_A": {"per_nm2": 55.5, "mean_A": 2.92}}}, "atoms_at_the_interface": {"lower Ti": {"Ti": {"atoms": 13, "mean_hirshfeld_moment_muB": 0.01}}, "upper Ru": {"Ru": {"atoms": 16, "mean_hirshfeld_moment_muB": 0.0}}}}, "the leads' deeper relaxed planes": {"lower Ti": {"Ti": {"atoms": 26, "mean_hirshfeld_moment_muB": 0.02}}, "upper Ru": {"Ru": {"atoms": 32, "mean_hirshfeld_moment_muB": 0.0}}}}, "notes": ["In r²SCAN, PBEsol and LAK: a crystal's potential in the slab strays from its bulk's by over 0.15 eV somewhere, so the slab may be too short.", "r²SCAN found moments of up to 1.5 μB in the stack and 1.5 μB in the lower half, counting the slab's far faces.", "PBEsol found moments of up to 0.8 μB in the stack and 0.9 μB in the lower half, counting the slab's far faces.", "RPBE found moments of up to 1.2 μB in the stack and 1.2 μB in the lower half, counting the slab's far faces."], "structure": {"about": "The relaxed slab. Its first 26 atoms and its next 32 are perfect crystal, which the lower and the upper lead continue.", "cell_A": [[10.7009, 0.0, 0.0], [-5.3505, 9.2672, 0.0], [0.0, 0.0, 34.0]], "atoms_A": [["Ti", 0.0, 0.0, 8.8], ["Ti", -0.823, 2.851, 8.8], ["Ti", -1.646, 5.703, 8.8], ["Ti", -2.469, 8.554, 8.8], ["Ti", 2.058, 2.139, 8.8], ["Ti", 1.235, 4.99, 8.8], ["Ti", 0.412, 7.842, 8.8], ["Ti", 4.939, 1.426, 8.8], ["Ti", 4.116, 4.277, 8.8], ["Ti", 3.293, 7.129, 8.8], ["Ti", 7.82, 0.713, 8.8], ["Ti", 6.997, 3.564, 8.8], ["Ti", 6.174, 6.416, 8.8], ["Ti", -4.116, 8.079, 6.5], ["Ti", 0.412, 1.663, 6.5], ["Ti", -0.412, 4.515, 6.5], ["Ti", -1.235, 7.366, 6.5], ["Ti", 3.293, 0.95, 6.5], ["Ti", 2.469, 3.802, 6.5], ["Ti", 1.646, 6.653, 6.5], ["Ti", 6.174, 0.238, 6.5], ["Ti", 5.35, 3.089, 6.5], ["Ti", 4.527, 5.941, 6.5], ["Ti", 3.704, 8.792, 6.5], ["Ti", 8.231, 2.376, 6.5], ["Ti", 7.408, 5.228, 6.5], ["Ru", -0.711, 6.355, 24.368], ["Ru", -3.386, 6.355, 24.368], ["Ru", 4.639, 6.355, 24.368], ["Ru", 1.964, 6.355, 24.368], ["Ru", 0.627, 8.672, 24.368], ["Ru", -2.049, 8.672, 24.368], ["Ru", -4.724, 8.672, 24.368], ["Ru", 3.302, 8.672, 24.368], ["Ru", 7.315, 1.721, 24.368], ["Ru", 4.639, 1.721, 24.368], ["Ru", 1.964, 1.721, 24.368], ["Ru", -0.711, 1.721, 24.368], ["Ru", -2.049, 4.038, 24.368], ["Ru", 5.977, 4.038, 24.368], ["Ru", 3.302, 4.038, 24.368], ["Ru", 0.627, 4.038, 24.368], ["Ru", -2.049, 5.583, 26.512], ["Ru", 5.977, 5.583, 26.512], ["Ru", 3.302, 5.583, 26.512], ["Ru", 0.627, 5.583, 26.512], ["Ru", -0.711, 7.9, 26.512], ["Ru", -3.386, 7.9, 26.512], ["Ru", 4.639, 7.9, 26.512], ["Ru", 1.964, 7.9, 26.512], ["Ru", 5.977, 0.949, 26.512], ["Ru", 3.302, 0.949, 26.512], ["Ru", 0.627, 0.949, 26.512], ["Ru", 8.652, 0.949, 26.512], ["Ru", 7.315, 3.266, 26.512], ["Ru", 4.639, 3.266, 26.512], ["Ru", 1.964, 3.266, 26.512], ["Ru", -0.711, 3.266, 26.512], ["Ti", -4.235, 8.127, 15.758], ["Ti", 0.333, 1.732, 15.741], ["Ti", -0.37, 4.469, 15.749], ["Ti", -1.251, 7.26, 15.741], ["Ti", 3.296, 0.95, 15.831], ["Ti", 2.573, 3.881, 15.757], ["Ti", 1.656, 6.631, 15.783], ["Ti", 6.193, 0.109, 15.757], ["Ti", 5.456, 3.126, 15.741], ["Ti", 4.542, 5.96, 15.785], ["Ti", 3.681, 8.794, 15.785], ["Ti", 8.177, 2.368, 15.748], ["Ti", 7.433, 5.283, 15.749], ["Ti", 10.688, 0.002, 13.435], ["Ti", -0.843, 2.848, 13.423], ["Ti", -1.631, 5.685, 13.424], ["Ti", -2.462, 8.545, 13.476], ["Ti", 2.048, 2.136, 13.477], ["Ti", 1.236, 4.987, 13.456], ["Ti", 0.417, 7.829, 13.434], ["Ti", 4.945, 1.435, 13.476], ["Ti", 4.126, 4.286, 13.435], ["Ti", 3.294, 7.13, 13.495], ["Ti", 7.821, 0.715, 13.456], ["Ti", 7.006, 3.584, 13.423], ["Ti", 6.176, 6.415, 13.455], ["Ti", -4.103, 8.074, 11.161], ["Ti", 0.418, 1.663, 11.153], ["Ti", -0.407, 4.517, 11.142], ["Ti", -1.237, 7.368, 11.153], ["Ti", 3.295, 0.949, 11.188], ["Ti", 2.462, 3.793, 11.16], ["Ti", 1.656, 6.647, 11.153], ["Ti", 6.173, 0.249, 11.16], ["Ti", 5.351, 3.083, 11.153], ["Ti", 4.529, 5.948, 11.154], ["Ti", 3.698, 8.787, 11.153], ["Ti", 8.235, 2.371, 11.142], ["Ti", 7.406, 5.227, 11.142], ["Ru", -2.022, 5.565, 17.926], ["Ru", 5.973, 5.551, 17.871], ["Ru", 3.248, 5.578, 17.926], ["Ru", 0.598, 5.599, 17.874], ["Ru", -0.667, 7.972, 17.916], ["Ru", -3.289, 7.867, 17.914], ["Ru", 4.667, 7.857, 17.93], ["Ru", 1.986, 7.947, 17.929], ["Ru", 5.957, 1.047, 17.918], ["Ru", 3.3, 0.948, 18.137], ["Ru", 0.666, 0.875, 17.917], ["Ru", 8.68, 0.962, 17.875], ["Ru", 7.314, 3.298, 17.925], ["Ru", 4.552, 3.266, 17.916], ["Ru", 1.885, 3.198, 17.916], ["Ru", -0.742, 3.248, 17.927], ["Ru", -0.705, 6.371, 20.093], ["Ru", -3.392, 6.345, 20.087], ["Ru", 4.633, 6.34, 20.075], ["Ru", 1.956, 6.368, 20.076], ["Ru", 0.644, 8.688, 20.11], ["Ru", -2.039, 8.653, 20.15], ["Ru", -4.717, 8.649, 20.109], ["Ru", 3.318, 8.673, 20.076], ["Ru", 7.327, 1.721, 20.089], ["Ru", 4.652, 1.739, 20.149], ["Ru", 1.944, 1.723, 20.15], ["Ru", -0.698, 1.708, 20.094], ["Ru", -2.049, 4.038, 20.089], ["Ru", 5.96, 4.035, 20.094], ["Ru", 3.28, 4.044, 20.11], ["Ru", 0.621, 4.048, 20.089], ["Ru", -2.046, 5.582, 22.22], ["Ru", 5.975, 5.58, 22.219], ["Ru", 3.294, 5.588, 22.222], ["Ru", 0.625, 5.585, 22.219], ["Ru", -0.697, 7.897, 22.232], ["Ru", -3.389, 7.888, 22.234], ["Ru", 4.638, 7.891, 22.222], ["Ru", 1.972, 7.902, 22.222], ["Ru", 5.988, 0.953, 22.234], ["Ru", 3.301, 0.949, 22.255], ["Ru", 0.618, 0.937, 22.233], ["Ru", 8.654, 0.948, 22.219], ["Ru", 7.314, 3.268, 22.22], ["Ru", 4.634, 3.279, 22.232], ["Ru", 1.955, 3.274, 22.234], ["Ru", -0.714, 3.264, 22.221]]}, "run_times": ["r²SCAN relaxation of a bulk crystal, in our DFT code, 2 runs (2 atoms): 5 to 7 s each on 8 vCPUs (AMD EPYC).", "r²SCAN relaxation of the bulk crystals on their common plane lattice, in our DFT code (2 atoms): 10 s on 16 vCPUs (AMD EPYC).", "search for the stack's forms with the learned potentials PET-MAD-XS and PET-MAD, 2 runs (145 atoms): 522 to 523 s each on 16 vCPUs (AMD EPYC).", "r²SCAN relaxation of the stack, in our DFT code, 4 runs (145 to 146 atoms): 265 to 899 s each on 32 vCPUs (AMD EPYC, Intel Xeon).", "r²SCAN single point of a strained bulk crystal, in our DFT code (2 atoms): 20 s on 16 vCPUs (AMD EPYC).", "r²SCAN single point, in our DFT code, 4 runs (145 atoms): 174 to 356 s each on one H100.", "r²SCAN relaxation of the stack, in our DFT code, 2 runs (145 atoms): 50 to 51 s each on one H100.", "r²SCAN relaxation of one of the parted halves, in our DFT code, 3 runs (65 to 80 atoms): 405 to 497 s each on 16 vCPUs (Intel Xeon).", "r²SCAN single point, in our DFT code, 3 runs (65 to 80 atoms): 2,579 to 6,265 s each on 16 vCPUs (Intel Xeon, Intel Xeon Platinum 8375C).", "PBEsol relaxation of a bulk crystal, in our DFT code (2 atoms): 9 s on 16 vCPUs (AMD EPYC).", "PBEsol relaxation of a bulk crystal, in our DFT code (2 atoms): 10 s on 8 vCPUs (AMD EPYC).", "PBEsol single point, in our DFT code, 2 runs (65 to 80 atoms): 449 to 1,615 s each on 16 vCPUs (AMD EPYC, Intel Xeon 6975P-C).", "RPBE relaxation of a bulk crystal, in our DFT code (2 atoms): 10 s on 16 vCPUs (AMD EPYC).", "RPBE relaxation of a bulk crystal, in our DFT code (2 atoms): 7 s on 8 vCPUs (AMD EPYC).", "RPBE single point, in our DFT code, 2 runs (65 to 80 atoms): 348 to 441 s each on 16 vCPUs (AMD EPYC, Intel Xeon).", "PBEsol single point, in our DFT code (145 atoms): 46 s on one H100.", "RPBE single point, in our DFT code (145 atoms): 38 s on one H100.", "r²SCAN transmission in our DFT code, 4 runs (306 atoms): 203 to 844 s each on one H100.", "PBEsol transmission in our DFT code, 2 runs (306 atoms): 174 to 667 s each on one H100.", "LAK transmission in our DFT code, 2 runs (306 atoms): 279 to 1,028 s each on one H100."]}